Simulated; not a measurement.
{"formula": "Sr3Rh2O7", "space_group": "Ccce", "property": "band gap", "method": {"name": "HSE06, without phonons or spin–orbit coupling", "program": "dft", "known_error": "In our one test on a magnet of a 4d or 5d metal HSE06's gap was about 2 eV wider than the measured one, and in 44 magnetic insulators of 3d metals it missed by 0.7 eV on average."}, "notes": ["The least direct gap is taken within one spin.", "HSE06's band edges were sought on its k-mesh, at points where the ground state's bands lie at or near their edges, and where its own levels pointed to a narrower gap. So a place that symmetry doesn't fix is usually taken from those bands, and is only rough.", "An atomic sphere holds only a third to three quarters of a 4d or 5d ion's spin.", "Coordinates of k are in the reciprocal axes of the conventional cell.", "The remaining notes are on the crystal's structure and ground state.", "Without a U, r²SCAN can turn an insulating oxide or halide with moments into a metal.", "r²SCAN can give a metal moments that are too large, or that the real one lacks, and can choose the wrong order."], "caution": "Some of these results are doubtful; see the notes after them.", "structure": {"origin_choice": 2, "cell": {"a": 5.483, "b": 20.869, "c": 5.483}, "sites": [["Sr", "4a", 0, 0.25, 0.25], ["Sr", "8f", 0, 0.0635, 0.25], ["Rh", "8f", 0, 0.6528, 0.25], ["O", "4b", 0, 0.25, 0.75], ["O", "8f", 0, 0.5562, 0.25], ["O", "16i", 0.1962, 0.1536, 0.0537]], "relaxed_in": "r²SCAN", "starting_structure": "a calculated one from the Materials Project"}, "values": {"band_gap_eV": 1.0, "gap_type": "indirect", "valence_top_at": "Γ", "conduction_bottom_at": "near k = (0, 1, 0.47)", "least_direct_gap_eV": 1.14, "least_direct_gap_at": "near k = (0, 1, 0.4)", "sizes_of_the_largest_moments_within_atomic_spheres_μB": {"Rh": 0.56, "O": 0.13}}, "ground_state": {"method": "r²SCAN", "program": "dft", "energy_above_hull_meV_per_atom": 10, "band_gap_eV": 0.0, "magnetic_order": "ferromagnetic", "kind_of_order_is_decided_in_this_method": false}, "notes_on_the_results": {"notes": ["Both edges belong to the minority spin.", "HSE06 can hold up moments and open a false gap in a compound of a 4d or 5d metal that is really a metal, as many ruthenates and molybdates are.", "The structure was relaxed as a metal's, since r²SCAN leaves it no gap.", "The remaining notes are on the crystal's structure and ground state.", "The magnetic order is undecided, since the lowest states are too close to rank with confidence.", "The ground state leaves out spin–orbit coupling, which is strong on Rh, and can change or remove the moments, and with them the order and any gap."]}, "run_times": {"this_property": ["HSE06 single point with band energies, 2 runs (24 atoms, 60 k-points, spin-polarised): 2.8 min (bands at 8 k-points) and 3.4 min (bands at 15 k-points) on 16 vCPUs (AMD EPYC)."]}}